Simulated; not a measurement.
{"formula": "PdAgAuBi", "space_group": "F-43m", "property": "orbital make-up of the electronic states", "method": {"name": "r²SCAN, with Löwdin's projections of the states", "program": "our DFT code", "known_error": "In our tests on 61 crystals, our DFT code and VASP agreed within 0.05 eV on a centre and 1 point on a share nine times in ten, but another choice of orbitals often changes a share by 10 to 60% of itself, and typically moves a centre by 0.1 eV, or by 0.3 for an early metal's d and 0.7 for a metal's p."}, "notes": ["Our DFT code projects the states on free atoms' orbitals, made orthogonal by Löwdin's method, and our own script averages over energy, so counts and shares are approximate.", "A shell's centre is the mean energy of the middle 80% of its filled states, over all its element's atoms, and its marks are the means around their 10% and 90% points. Its count includes its share of the bonds, so a formally empty shell has one too.", "Energies are from the Fermi level, and states are counted down to −12 eV, or −17 for Bi 6s and Bi 6p. A shell may have gaps between its marks, so its centre is a mean and needn't be a level. Weight in a distant band can pull a mark far out, and the centre too.", "Densities of states are of both spins, and are converged to about 5%, except beside narrow peaks and in dips. Those at the Fermi level are averaged over about 0.1 eV, so beside a steep edge they take in its tail.", "The rest of the states lies in shells that aren't named, such as most elements' outer s, or in no orbital, as between the atoms. Most metals' empty p shells aren't projected on, so their neighbours' counts and shares take in part of that weight.", "These states are calculated without spin–orbit coupling, which would split Au 5d and Bi 6p."], "values": {"filled_shells": {"Pd 4d": {"electrons_per_atom": 9.5, "centre_eV": -2.58, "lower_mark_eV": -4.4, "upper_mark_eV": -1.5}, "Ag 4d": {"electrons_per_atom": 9.9, "centre_eV": -4.74, "lower_mark_eV": -5.8, "upper_mark_eV": -3.3}, "Au 5d": {"electrons_per_atom": 9.7, "centre_eV": -4.79, "lower_mark_eV": -6.0, "upper_mark_eV": -3.1}, "Bi 6s": {"electrons_per_atom": 1.9, "centre_eV": -11.16, "lower_mark_eV": -12.4, "upper_mark_eV": -2.8}, "Bi 6p": {"electrons_per_atom": 3.3, "centre_eV": -4.1, "lower_mark_eV": -6.7, "upper_mark_eV": -0.8}}, "states_at_the_fermi_level_per_eV_per_atom": 0.2, "mean_states_per_eV_per_atom_in_ranges_from_the_fermi_level": {"−1.5 to 0 eV": 0.4, "−0.3 to 0 eV": 0.22, "0 to 0.3 eV": 0.19, "0 to 1.5 eV": 0.37}, "shares_at_the_fermi_level_percent": {"Bi 6p": 46, "Pd 4d": 20, "Au 5d": 7, "Ag 4d": 4, "Bi 6s": 1, "the rest": 23}, "states_at_the_fermi_level_per_eV_per_atom_of_its_element": {"Pd 4d": 0.16, "Ag 4d": 0.035, "Au 5d": 0.055, "Bi 6s": 0.006, "Bi 6p": 0.37}}, "structure": {"cell": {"a": 6.767}, "sites": [["Pd", "4a", 0, 0, 0], ["Ag", "4c", 0.25, 0.25, 0.25], ["Au", "4b", 0.5, 0.5, 0.5], ["Bi", "4d", 0.75, 0.75, 0.75]], "relaxed_in": "r²SCAN", "starting_structure": "a calculated one from the Alexandria database"}, "ground_state": {"method": "r²SCAN", "program": "our DFT code", "energy_above_hull_meV_per_atom": 122, "magnetic_order": "none"}, "notes_on_the_results": {"notes": ["Within 1.5 eV of the Fermi level the density of states, per eV and atom and averaged over about 0.1 eV, is highest (1.13) at the lower end of that range. Within 1.5 eV of the Fermi level it is lowest (0.17) at +0.60 eV."]}, "run_times": {"this_property": ["Our DFT code, r²SCAN single point with density of states (4 atoms, 9×9×9 k-mesh, 17×17×17 k-mesh for the density of states): 33 s on 4 vCPUs (Intel Xeon)."]}}